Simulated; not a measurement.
{"property": "core-level binding energies and their shifts (XPS)", "surface": "bare Si(100), with buckled dimers (p(2×2))", "species": "iPrOH (isopropanol), adsorbed whole. Its O is bonded to 1 Si of the surface.", "structure_from": "r²SCAN+rVV10 in our DFT code relaxed it, after a search with a learned potential. It's the lowest structure found in which the adsorbate stays whole, and its reactions, which may lead lower, weren't searched for. In that functional it lies at -1.41 eV from the clean slab and the free adsorbate.", "series": ["Core levels after adsorption of water and the alcohols, ROH, on bare Si(100), with buckled dimers (p(2×2)), changing the group R", "Core levels after adsorption of iPrOH on the bare (100) faces of group IV, changing the crystal", "Core levels after adsorption of iPrOH on Si(100), changing how the surface is ended"], "slab": "The slab was cut from the bulk crystal, with 7 atomic layers and an H-capped back. The lowest 2 layers and their H are held. Here its cell has 56 Si, 24 H, 3 C and O in all, on 1.18 nm², which makes 0.85 of the added species per nm². The p(2×2) buckling stands in for the real face's closely related c(4×2).", "definition": "A binding energy is the energy that takes one electron out of that atom's core shell, with the other electrons relaxed and the nuclei held, as in the main line of an X-ray photoelectron spectrum (XPS). It counts from the clean face's vacuum level, with the substrate's own lines held where they are on the clean face, as spectra are aligned in practice. A measured spectrum counts from the sample's Fermi level, and so lies several eV lower, so it's the distances between the lines here, the substrate's included, that compare with one. A shift is this line less the other, so that a positive one is a higher binding energy. Its initial-state part is the change in the depth of the shell's Kohn–Sham level without a hole, and its final-state part is the rest, which is negative where the hole is better screened. Satellites, multiplets and vibrations are left out.", "method": "Plane-wave PAW DFT in VASP 6.6.1, in r²SCAN, HSE06 and PBEsol, all on that one structure, with a cutoff of 450 eV, real-space projectors, Gaussian smearing of 0.05 eV, a shifted 2×2 mesh, and the Coulomb kernel cut off across the vacuum. The PAW files are Si_GW, H, C and O. Each energy is the difference of two self-consistent total energies, with and without the hole (ΔSCF). The hole is spherical and has no spin, and the rest of the core is frozen. The runs have no spin. The electron leaves the slab. Our own classical correction turns the thin slab, with a hole in every cell, into a thick solid with one hole. It treats the hole as a charge in a layered dielectric (after Komsa and Pasquarello, Phys. Rev. Lett. 110, 095505, 2013), whose permittivity is the slab's own answer to a field in r²SCAN. With a hole the bands' fillings are held, with few or no empty bands, so VASP's warnings of too few bands and of their order are expected. The energy is minimised until a step gains under 3 meV, or for at most 16 steps (twice, if those still gain over 30), in PBEsol from the ground state's orbitals, and then in each other functional from the last one's. That aims at the state which grows out of the ground state, though where the hole pulls an empty level down, electrons can drift into it. HSE06 took one point of that mesh, plus r²SCAN's change from there to the whole mesh. Charges are Bader's, from critic2, and count the hole's own. They're only a rough guide to a shift, since a hole makes its atom's basin swell, and the border between two atoms of one element moves easily. So a species' gain of Bader electrons overstates what the hole draws from the slab, most of all where its atom is bonded to the surface. A bond here is a distance within about 0.4 Å of the sum of two covalent radii.", "scale": "The calculation gives only differences, so each functional is made to match one measured line of each element, which no shift depends on: O 1s at 539.9 eV in H2O gas (as given by Ozaki et al., 2016); C 1s at 290.84 eV in CH4 gas (as given by Wang and Chong, 2025); Si 2p3/2 at 107.1 eV in SiH4 gas (our estimate from the 107.3 eV that Ozaki et al., 2016 give for Si 2p, which we take for the doublet's centre).", "known_errors": "Our lab check was on bare and ended faces of Si, Ge, diamond and SiC, small organic molecules on Si and Ge, and bare III–V faces. r²SCAN missed 31 measured shifts between two lines of one element in one sample by 0.12 eV on average, or 25% of their mean size (HSE06 by 0.12 eV and PBEsol by 0.14 eV), and by 0.6 at most, and had the right sign in 24 of the 25 of 0.2 eV or more. It missed 6 distances between lines of unlike elements by 0.17 eV on average, or 0.06% (HSE06 by 0.16 eV and PBEsol by 0.24 eV), and by 0.3 at most. In a change of those from one species or surface to another it missed by 0.23 eV, or 25% of the changes' mean size. That met our own marks. On the molecules by which we chose the PAW files, r²SCAN's shifts differed on average from those of all-electron PySCF, whose whole core relaxes, by 0.03 eV for O (2%; 8 molecules; 0.05 eV in the final-state part alone), 0.05 eV for C (1%; 10 molecules; 0.03 eV in the final-state part alone) and 0.18 eV for Si (7%; 6 molecules; 0.11 eV in the final-state part alone). In tests on a few insulators and semiconductors, a line moved by 0.03 eV on average and 0.16 at most with the holes twice as far apart, at the same coverage (21 holes, in PBEsol); by 0.03 eV on average and 0.10 at most with a thicker slab (9 holes, in PBEsol); by 0.01 eV on average and 0.08 at most with a finer k-mesh (15 holes, in PBEsol); by 0.03 eV on average and 0.13 at most with a cutoff of 600 eV and exact projectors (9 holes, in r²SCAN). No shift of a surface species from a free molecule was checked against measurements, and such a one also has the error of the face's vacuum level. The lines are for this coverage, and include the field of the species in the other cells. In three PBEsol tests outside metals, a quarter of the coverage moved a line by 0.14 to 0.37 eV, or 14 to 27% of the species' change to the vacuum level. A line also depends on its structure: bonds 0.02 Å shorter moved one molecule's Hf 4f by 0.22 eV.", "substrate": {"about": "Its own lines are of a hole on one atom near the clean slab's middle, which is only 4 Å under its outermost atoms, moved by their initial-state shifts to the mean of that element's atoms there.", "binding_energy_eV": {"Si 2p3/2": {"r²SCAN": 104.24, "HSE06": 104.29, "PBEsol": 104.34}}, "standard_deviation_of_those_atoms'_levels_in_r²SCAN_eV": {"Si": 0.17}, "electronic_permittivity_in_the_slab's_middle_in_r²SCAN": 13.2, "change_of_the_vacuum_level_from_the_clean_face's_in_r²SCAN_eV": -1.03}, "lines": [{"line": "O 1s", "atom": "O1", "which_is": "O in iPrOH, bonded to H and C, and to Si of the surface", "atoms_like_it_with_itself": 1, "bond_lengths_ang": {"H": [0.97], "C": [1.5], "surface Si": [1.86]}, "height_over_the_clean_face's_outermost_heavy_atom_ang": 1.3, "binding_energy_eV": {"r²SCAN": 539.74, "HSE06": 539.72, "PBEsol": 539.64}, "shifts": [{"from": "free iPrOH's O bonded to H and C", "eV": {"r²SCAN": 1.24, "HSE06": 1.23, "PBEsol": 1.08}, "initial-state_part_in_r²SCAN_eV": 3.87, "final-state_part_in_r²SCAN_eV": -2.63}], "in_r²SCAN": {"bader_charge_without_and_with_the_hole_e": [-1.3, -0.87], "species'_gain_of_bader_electrons_with_the_hole": 0.23, "correction_for_the_hole's_images_already_included_eV": 2.6}}, {"line": "C 1s", "atom": "C2", "which_is": "C in iPrOH, bonded to H, O and 2 C", "atoms_like_it_with_itself": 1, "bond_lengths_ang": {"H": [1.09], "O": [1.5], "C": [1.5, 1.5]}, "height_over_the_clean_face's_outermost_heavy_atom_ang": 1.6, "doubt": "Its energy was slow to settle, probably as electrons drifted into a level that the hole pulls down. So every functional's value may include some or all of that transfer, and a measured line may be split, or lie higher. ", "binding_energy_eV": {"r²SCAN": 292.4, "HSE06": 292.52, "PBEsol": 292.29}, "shifts": [{"from": "free iPrOH's C bonded to H, O and 2 C", "eV": {"r²SCAN": 0.15, "HSE06": 0.22, "PBEsol": -0.02}, "initial-state_part_in_r²SCAN_eV": 2.19, "final-state_part_in_r²SCAN_eV": -2.04}], "in_r²SCAN": {"bader_charge_without_and_with_the_hole_e": [0.34, -0.67], "species'_gain_of_bader_electrons_with_the_hole": 0.25, "correction_for_the_hole's_images_already_included_eV": 2.72}}, {"line": "C 1s", "atom": "C3", "which_is": "C in iPrOH, bonded to 3 H and C", "atoms_like_it_with_itself": 2, "bond_lengths_ang": {"H": [1.09, 1.09, 1.09], "C": [1.5]}, "height_over_the_clean_face's_outermost_heavy_atom_ang": 2.5, "binding_energy_eV": {"r²SCAN": 290.54, "HSE06": 290.53, "PBEsol": 290.45}, "shifts": [{"from": "free iPrOH's C bonded to 3 H and C (the mean of 2 such atoms, at 290.64 eV in r²SCAN, which lie from 290.56 to 290.73)", "eV": {"r²SCAN": -0.11, "HSE06": -0.12, "PBEsol": -0.23}, "initial-state_part_in_r²SCAN_eV": 1.54, "final-state_part_in_r²SCAN_eV": -1.65}], "in_r²SCAN": {"bader_charge_without_and_with_the_hole_e": [-0.03, -1.11], "species'_gain_of_bader_electrons_with_the_hole": 0.15, "range_of_the_like_atoms'_initial-state_shifts_from_this_one_eV": [0.0, 0.11], "correction_for_the_hole's_images_already_included_eV": 2.93}}, {"line": "Si 2p3/2", "atom": "Si4", "which_is": "surface Si bonded to 3 Si, and to O of the species", "atoms_like_it_with_itself": 1, "bond_lengths_ang": {"Si": [2.36, 2.36, 2.4], "species O": [1.86]}, "height_over_the_clean_face's_outermost_heavy_atom_ang": -0.5, "binding_energy_eV": {"r²SCAN": 105.25, "HSE06": 105.32, "PBEsol": 105.27}, "shifts": [{"from": "the substrate's own line", "eV": {"r²SCAN": 1.0, "HSE06": 1.02, "PBEsol": 0.92}, "initial-state_part_in_r²SCAN_eV": 0.84, "final-state_part_in_r²SCAN_eV": 0.16}], "in_r²SCAN": {"bader_charge_without_and_with_the_hole_e": [0.3, -0.53], "correction_for_the_hole's_images_already_included_eV": 2.32}}], "agreement_of_the_functionals": {"shifts_whose_sign_they_agree_on": 3, "shifts_whose_sign_they_disagree_on": 0, "other_shifts_within_0.1_eV_of_zero_in_one_or_more": 1, "their_mean_span": "0.16 eV, or 25% of the shifts' mean size"}, "clean_face's_top_atoms'_binding_energies_in_r²SCAN_eV": ["Si bonded to 3 Si, 0.0 Å deep: 103.74", "Si bonded to 4 Si, 1.5 Å deep: 104.27", "Si bonded to 3 Si, 0.7 Å deep: 104.46"], "structure": {"about": "In Å, with z along the outward normal. The atoms with lines are numbered, and the rest of the species and the slab's nearest atoms follow.", "cell_ang": [[10.872, 0.0, 0.0], [0.0, 10.872, 0.0], [0.0, 0.0, 23.0]], "atoms": ["O1 0.00 0.00 0.00", "C2 -1.06 1.01 0.34", "C3 -0.43 2.07 1.20", "Si4 0.42 -0.53 -1.73", "C -2.24 0.30 0.95", "H -0.15 1.67 2.18", "H 0.45 2.49 0.72", "H -1.16 2.87 1.35", "H -1.32 1.41 -0.64", "H -2.62 -0.49 0.30", "H -1.97 -0.14 1.92", "H -3.03 1.02 1.12", "H 0.09 -0.70 0.67", "Si 1.29 1.41 -2.75", "Si -1.52 -1.41 -2.75", "Si 2.07 -2.20 -1.24", "Si -3.41 3.29 -1.30", "Si -2.46 -3.07 -1.31", "Si 2.94 2.35 -1.30", "Si 2.51 0.09 -4.26", "Si -0.21 -2.62 -4.27", "Si -1.72 4.17 -2.74", "Si 3.70 -1.28 -2.72", "Si 1.16 -3.82 -2.73"]}, "run_times": ["the ground state of a slab in VASP, in PBEsol and then r²SCAN, with its answer to a field (84 atoms): 377 s on 16 vCPUs (AMD EPYC).", "the ground state of a slab in VASP, in PBEsol and then r²SCAN and then HSE06 (84 atoms): 418 s on 16 vCPUs (AMD EPYC).", "a core hole of a slab in VASP, in PBEsol and then r²SCAN, 4 runs (84 atoms): 163 to 259 s each on 16 vCPUs (AMD EPYC, Intel Xeon).", "a core hole of a slab in VASP, in PBEsol and then r²SCAN and then HSE06, 4 runs (84 atoms): 273 to 345 s each on 16 vCPUs (AMD EPYC, Intel Xeon)."]}